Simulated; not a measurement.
{"formula": "Ca2GaSbSe5", "space_group": "Cmc2_1", "property": "spin–orbit splittings at the band edges", "method": {"name": "r²SCAN with spin–orbit coupling", "program": "dft", "known_error": "In our tests on 11 semiconductors with no atom heavier than tellurium, r²SCAN's split-off energies were typically 5% under the measured ones (in Carrier and Wei, arXiv:cond-mat/0403409), while its gaps are usually too narrow, and its spin splittings have had only one test against measurement (Sakano et al., arXiv:1205.3005)."}, "notes": ["The bands, and so the gap, were made self-consistent with spin–orbit coupling, with no atom moved.", "Coordinates of k are in the reciprocal axes of the conventional cell.", "The remaining notes are on the crystal's structure and ground state.", "Without spin–orbit coupling, a narrow gap in r²SCAN+rVV10 of a compound of Sb, Te, Hg or Tl can be too wide as well as too narrow."], "values": {"r²SCAN_gap_without_the_coupling_eV": 1.07, "r²SCAN_gap_with_the_coupling_eV": 1.05, "valence_top_at": "near k = (0.21, 1, 0)", "conduction_bottom_at": "Γ", "valence_spin_splitting_meV": 7, "conduction_spin_splitting_meV": 0, "conduction_spin_splitting_coefficient_α_eV_Å": 0.23}, "structure": {"cell": {"a": 3.979, "b": 17.992, "c": 12.521}, "sites": [["Ca", "4a", 0, 0.1117, 0], ["Ca", "4a", 0, 0.124, 0.3552], ["Ga", "4a", 0, 0.4458, 0.2534], ["Sb", "4a", 0, 0.2074, 0.6519], ["Se", "4a", 0, 0.0332, 0.6443], ["Se", "4a", 0, 0.2839, 0.9967], ["Se", "4a", 0, 0.3193, 0.3225], ["Se", "4a", 0, 0.3543, 0.6759], ["Se", "4a", 0, 0.4915, 0.9184]], "relaxed_in": "r²SCAN+rVV10", "starting_structure": "a calculated one from the Alexandria database"}, "ground_state": {"method": "r²SCAN+rVV10", "program": "dft", "energy_above_hull_meV_per_atom": 43, "magnetic_order": "none"}, "notes_on_the_results": {"notes": ["Without the coupling, neither edge is a threefold level that lies clear of the other bands, so no split-off energy is given.", "Spins at the valence edge: the band's two branches lie 7.4 meV apart. The edge is a valley away from the k-points at which time reversal makes them meet, so it has no linear coefficient. Of such points the band comes nearest to the edge at Γ, 394 meV lower, near which its branches part by 2αk, with α of 0.18 eV Å along [0 1 0], 0.11 along [1 0 0], and next to nothing at right angles to both.", "Spins at the conduction edge: the band's two branches lie within 1 meV of each other. Near Γ they part by 2αk, with a linear coefficient α of 0.23 eV Å along [1 0 0] and next to nothing across it. The spins keep mostly to one axis, along [0 1 0]. Their component along it makes up 96% of their squared length, with each direction of k weighted by its splitting squared. Rashba's pattern makes up 29% of the spins' squared length, with the same weights."]}, "run_times": {"this_property": ["r²SCAN single point (18 atoms, 24 k-points): 21 s on 4 vCPUs (Intel Xeon).", "r²SCAN single point (18 atoms, 120 k-points): 16 s on 16 vCPUs (AMD EPYC).", "r²SCAN single point with band energies (18 atoms, 24 k-points, bands at 49 k-points): 22 s on 16 vCPUs (AMD EPYC).", "r²SCAN single point with band energies (18 atoms, 24 k-points, bands at 13 k-points): 39 s on 4 vCPUs (AMD EPYC).", "r²SCAN+SOC single point with band energies (18 atoms, 24 k-points, with a search for the band edges over many further k-points): 2.1 min on 16 vCPUs (AMD EPYC).", "Together these used 48 vCPU-minutes."]}}